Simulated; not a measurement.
{"material": "amorphous SiO₂/largely crystalline HfO₂ with an oxide layer of Pr", "family": "dipole layers between amorphous silica and largely crystalline hafnia", "design": {"dopant": "Pr", "codopant": null, "share": 50}, "added_cations_1e14_per_cm2": {"Pr": 7.26}, "method": "Learned potentials made this structure. NEP89 quenched the two films, and PET-MAD relaxed them, and then, with every mass set to 25 u, melted the middle of the stack at 5000 K, held it at 3200 K for 4.5 ps, cooled it to 1400 K in 9 ps and then to 100 K, and relaxed it. r²SCAN in our DFT code at 500 eV (PAW, Γ point, dipole correction) then relaxed it for up to 12 steps, towards 0.12 eV/Å. Atoms tagged 0 stayed where the potentials put them, and those tagged 2 moved as one body. The undoped stacks' and crystalline oxides' values were calculated beforehand in our DFT code, with the same PAW files. A threshold shift is the vacuum step of a blank, which is the same stack with a layer of HfO₂, less this stack's. The learned potential is poor for open 4f shells, so it melted La in place of Pr, and only the DFT relaxation tells the two apart. There Pr is trivalent, with its 4f electrons held in the core, so their levels are left out of the gap.", "check_against_measurements": "This method missed its check: for six elements, differences between mean shifts were 0.32 V off, where 0.25 was allowed and predicting no change gives 0.44. That supports a large change's direction, and not its size. The other quantities are unchecked. No measured shift was compared for Pr.", "limits": "There is no silicon channel, gate metal or fixed charge, and the layer was put at the interface by hand. The potentials have no explicit long-range electrostatics. PET-MAD's energies favour large dipoles more than r²SCAN's do, so it probably exaggerates differences between layers. The slab's free faces can set its gap. The melt's height is fixed by an assumed volume for each oxide, which the added thickness mostly repeats.", "note": "This is one small glass. Its step scatters from glass to glass by 0.6 to 1.2 V, depending on the layer, so only the mean of many is a prediction. A state's shares are as our DFT code divides it among the atoms, and another division would give other shares.", "caution": "Some of these results are doubtful; see the notes after them.", "zero_of_the_shifts": "The blank only adds HfO₂ to HfO₂, which should shift nothing, yet its vacuum step lies 0.26 ± 0.05 V from that of the stack with no layer, for an unknown cause. So the zero of these shifts is unsure by about that much, and those from the blank were mostly more negative than the measured ones.", "threshold_shift_of_all_cells_V": {"mean": -0.682, "standard_error": 0.071, "cells": 128, "mean_from_the_stack_with_no_layer": -0.417}, "r2SCAN": {"vacuum_step_hafnia_less_silica_eV": -0.765, "slab_gap_eV": 4.461, "highest_filled_state_shares": {"O": 0.95, "Si": 0.0, "Hf": 0.05, "Pr": 0.0}, "lowest_empty_state_shares": {"O": 0.56, "Si": 0.05, "Hf": 0.17, "Pr": 0.21}, "threshold_shift_V": -0.861, "largest_force_left_eV_per_angstrom": 0.051, "dopants": {"Pr": {"effective_coordination_number": 5.83, "oxygen_bond_angstrom": 2.442, "share_of_its_oxygens_on_Si": 0.47, "share_of_its_oxygens_on_Hf": 0.5}}, "Si_O_Si_bridges": 43, "oxygens_on_one_Si": 11, "O_O_bonds": 0}, "structure_from_the_learned_potentials": {"cell_angstrom": [10.5, 10.5, 29.0], "elements": "O O O Si O Si Si Si O O O O O O Si O Si Si O O O O O O Si O Si O O Si Si Si O Si O O O Si Si O O O O O O O O Si O O O Si O Si O O O O O O Si O Si O Si O Si O Si O Si O O O O O O O Hf O O O O O O Hf Hf Hf O Hf O Hf O O Hf O O O O O O O O O O Hf O O Hf O O O O Hf O Hf Hf O O O O Hf O Hf O O Hf O O O Hf Hf O O Hf Hf Hf Hf O Hf Hf O O Hf O Pr O O O O Pr O Pr O O Pr O O Pr O Pr O Pr Pr", "tags": "10100011111111100111100011000101010111110011101110101110000000100111000011211211212212221111122212121121122211221111222221211221111121222221222111111111111111111111", "positions_angstrom": [[6.373, 3.941, 11.998], [4.009, 0.845, 5.6], [10.053, 8.417, 12.432], [4.506, 9.771, 5.715], [3.148, 3.468, 6.068], [2.521, 4.906, 6.664], [4.01, 3.705, 8.948], [8.802, 2.988, 9.078], [5.902, 6.514, 11.173], [3.18, 3.822, 12.494], [1.407, 2.138, 11.549], [2.959, 2.782, 14.875], [3.632, 7.026, 10.133], [7.726, 9.584, 11.715], [9.989, 8.307, 14.114], [4.399, 2.02, 7.96], [7.486, 9.611, 5.907], [2.948, 2.672, 11.286], [5.362, 1.543, 15.961], [2.622, 3.462, 9.848], [10.068, 0.209, 11.098], [7.993, 0.663, 5.765], [10.472, 0.589, 6.15], [8.596, 8.468, 5.492], [5.071, 6.408, 9.762], [0.93, 4.517, 13.948], [9.773, 7.464, 6.048], [3.448, 8.718, 5.004], [9.188, 4.302, 8.178], [3.641, 10.202, 12.299], [3.411, 1.947, 6.663], [2.49, 4.072, 14.006], [0.634, 7.739, 5.159], [10.36, 1.735, 11.573], [2.069, 1.305, 7.321], [4.687, 2.724, 10.379], [2.825, 9.365, 11.177], [9.268, 9.339, 11.337], [2.42, 7.815, 10.829], [7.26, 3.106, 9.564], [2.666, 6.396, 5.956], [0.243, 10.16, 8.545], [9.252, 8.513, 9.952], [5.198, 4.831, 9.404], [2.08, 6.995, 12.176], [9.349, 5.873, 5.975], [5.962, 9.879, 9.653], [6.377, 10.267, 11.16], [1.198, 7.856, 9.759], [8.902, 1.745, 8.044], [5.223, 9.733, 12.176], [9.834, 4.478, 6.689], [8.361, 5.61, 11.765], [6.257, 2.845, 10.776], [9.652, 2.768, 10.47], [1.863, 9.152, 6.844], [10.144, 7.732, 7.625], [6.03, 9.548, 5.134], [9.42, 3.087, 5.884], [0.948, 4.583, 6.838], [9.185, 1.55, 6.443], [3.348, 5.159, 8.021], [6.824, 5.57, 12.152], [7.209, 9.273, 7.469], [2.166, 7.961, 5.73], [6.572, 1.377, 11.456], [0.003, 8.588, 8.926], [2.985, 4.302, 19.475], [1.078, 0.036, 7.205], [4.611, 9.432, 7.313], [5.838, 8.989, 8.267], [5.655, 7.423, 8.656], [8.948, 9.487, 14.495], [0.257, 0.878, 16.063], [1.731, 4.247, 23.944], [6.05, 4.211, 15.719], [8.156, 7.419, 19.638], [4.17, 0.738, 23.994], [9.172, 0.927, 14.818], [8.687, 4.255, 16.918], [1.766, 2.5, 21.987], [5.045, 7.448, 15.824], [1.73, 0.747, 23.94], [6.983, 7.741, 23.944], [0.318, 5.934, 18.387], [5.608, 4.241, 22.47], [0.36, 4.243, 22.468], [8.276, 5.99, 23.568], [0.574, 4.212, 20.336], [7.064, 2.711, 19.954], [3.086, 7.822, 19.553], [1.959, 6.018, 19.664], [8.164, 4.562, 19.785], [4.173, 4.24, 23.994], [5.608, 0.739, 22.471], [9.421, 0.742, 23.996], [8.78, 2.212, 19.098], [1.768, 9.491, 21.986], [8.395, 1.067, 16.78], [9.424, 4.242, 23.994], [3.403, 9.463, 17.232], [0.712, 9.52, 18.198], [9.739, 2.494, 22.178], [6.098, 2.816, 18.199], [0.594, 2.598, 18.206], [8.274, 9.489, 23.57], [9.744, 9.495, 22.18], [4.491, 2.489, 22.181], [9.988, 0.798, 18.133], [3.194, 5.369, 14.732], [7.018, 5.992, 21.985], [9.742, 5.992, 22.175], [0.583, 7.781, 20.297], [2.054, 2.431, 19.664], [5.756, 7.713, 20.438], [9.788, 7.991, 18.643], [8.273, 2.492, 23.571], [4.493, 9.488, 22.178], [7.019, 9.486, 21.987], [6.982, 4.244, 23.941], [1.732, 7.74, 23.938], [7.291, 2.796, 16.536], [1.769, 5.988, 21.982], [4.34, 7.744, 17.742], [3.641, 1.31, 12.08], [4.493, 5.989, 22.178], [0.357, 0.745, 22.471], [6.279, 0.732, 20.197], [0.592, 0.767, 20.183], [5.729, 4.237, 20.413], [1.954, 9.546, 19.866], [9.786, 4.087, 18.736], [9.424, 7.74, 23.991], [7.629, 2.214, 14.592], [0.36, 7.741, 22.466], [5.611, 7.739, 22.471], [3.024, 5.989, 23.566], [3.023, 2.491, 23.569], [4.173, 7.739, 23.995], [6.674, 5.975, 19.864], [3.024, 9.488, 23.568], [7.016, 2.49, 21.988], [6.98, 0.74, 23.941], [7.046, 9.245, 19.864], [9.547, 6.724, 14.238], [4.087, 4.184, 17.216], [5.907, 9.048, 18.253], [3.298, 9.76, 13.799], [3.168, 0.631, 19.91], [6.378, 6.107, 13.613], [2.418, 0.389, 15.72], [3.093, 2.183, 17.843], [4.215, 7.256, 13.777], [2.826, 6.247, 17.558], [8.764, 9.801, 18.947], [0.003, 5.738, 12.172], [9.874, 1.765, 13.108], [5.767, 6.096, 18.06], [5.352, 2.48, 13.998], [0.913, 8.376, 14.885], [7.259, 6.299, 15.91], [9.276, 7.36, 16.85], [4.871, 0.688, 18.129], [0.807, 6.275, 15.971]]}, "structure_after_r2SCAN": {"cell_angstrom": [10.5, 10.5, 29.0], "elements": "O O O Si O Si Si Si O O O O O O Si O Si Si O O O O O O Si O Si O O Si Si Si O Si O O O Si Si O O O O O O O O Si O O O Si O Si O O O O O O Si O Si O Si O Si O Si O Si O O O O O O O Hf O O O O O O Hf Hf Hf O Hf O Hf O O Hf O O O O O O O O O O Hf O O Hf O O O O Hf O Hf Hf O O O O Hf O Hf O O Hf O O O Hf Hf O O Hf Hf Hf Hf O Hf Hf O O Hf O Pr O O O O Pr O Pr O O Pr O O Pr O Pr O Pr Pr", "tags": "10100011111111100111100011000101010111110011101110101110000000100111000011211211212212221111122212121121122211221111222221211221111121222221222111111111111111111111", "positions_angstrom": [[6.316, 3.962, 11.944], [4.009, 0.845, 5.6], [9.978, 8.49, 12.305], [4.506, 9.771, 5.715], [3.148, 3.468, 6.068], [2.521, 4.906, 6.664], [4.007, 3.672, 8.921], [8.755, 2.999, 9.061], [5.567, 6.506, 11.21], [3.053, 3.807, 12.347], [1.316, 2.036, 11.427], [2.731, 2.852, 14.733], [3.476, 7.085, 9.89], [7.577, 9.553, 11.714], [9.825, 8.328, 13.986], [4.399, 2.02, 7.96], [7.486, 9.611, 5.907], [2.827, 2.633, 11.175], [4.987, 1.391, 15.738], [2.562, 3.377, 9.716], [9.822, 0.3, 10.998], [7.993, 0.663, 5.765], [10.472, 0.589, 6.15], [8.596, 8.468, 5.492], [4.93, 6.416, 9.688], [0.765, 4.588, 13.717], [9.773, 7.464, 6.048], [3.448, 8.718, 5.004], [9.188, 4.302, 8.178], [3.488, 10.186, 12.188], [3.411, 1.947, 6.663], [2.32, 4.133, 13.818], [0.634, 7.739, 5.159], [10.246, 1.774, 11.523], [2.069, 1.305, 7.321], [4.642, 2.749, 10.339], [2.704, 9.391, 11.012], [9.108, 9.393, 11.258], [2.324, 7.822, 10.728], [7.202, 3.061, 9.513], [2.666, 6.396, 5.956], [0.243, 10.16, 8.545], [9.074, 8.603, 9.851], [5.173, 4.839, 9.366], [2.07, 7.004, 12.085], [9.349, 5.873, 5.975], [5.91, 9.915, 9.616], [6.256, 10.267, 11.144], [0.984, 7.8, 9.814], [8.902, 1.745, 8.044], [5.068, 9.699, 12.097], [9.834, 4.478, 6.689], [8.164, 5.756, 11.466], [6.208, 2.85, 10.743], [9.587, 2.87, 10.463], [1.863, 9.152, 6.844], [10.144, 7.732, 7.625], [6.03, 9.548, 5.134], [9.42, 3.087, 5.884], [0.948, 4.583, 6.838], [9.185, 1.55, 6.443], [3.348, 5.159, 8.021], [6.698, 5.611, 12.036], [7.209, 9.273, 7.469], [2.166, 7.961, 5.73], [6.45, 1.375, 11.45], [-0.107, 8.615, 8.923], [2.725, 4.199, 19.214], [1.078, 0.036, 7.205], [4.611, 9.432, 7.313], [5.838, 8.989, 8.267], [5.655, 7.423, 8.656], [8.744, 9.472, 14.328], [0.036, 0.828, 15.89], [1.474, 4.16, 23.68], [5.755, 4.104, 15.471], [7.889, 7.329, 19.347], [3.913, 0.65, 23.73], [8.958, 0.902, 14.668], [8.368, 4.207, 16.694], [1.509, 2.413, 21.723], [4.859, 7.469, 15.656], [1.473, 0.659, 23.676], [6.726, 7.654, 23.681], [0.073, 5.845, 18.103], [5.35, 4.154, 22.207], [0.102, 4.156, 22.205], [8.019, 5.903, 23.305], [0.31, 4.154, 20.08], [6.802, 2.636, 19.702], [2.83, 7.708, 19.356], [1.701, 5.923, 19.412], [7.902, 4.478, 19.548], [3.916, 4.152, 23.731], [5.35, 0.652, 22.208], [9.163, 0.655, 23.732], [8.519, 2.148, 18.865], [1.511, 9.404, 21.722], [8.144, 1.024, 16.575], [9.166, 4.154, 23.73], [3.109, 9.416, 17.14], [0.451, 9.428, 17.961], [9.482, 2.407, 21.915], [5.801, 2.733, 17.954], [0.316, 2.547, 17.969], [8.017, 9.402, 23.306], [9.487, 9.408, 21.917], [4.234, 2.402, 21.917], [9.742, 0.72, 17.918], [3.034, 5.418, 14.535], [6.76, 5.905, 21.721], [9.485, 5.905, 21.911], [0.322, 7.681, 20.032], [1.788, 2.344, 19.405], [5.495, 7.624, 20.169], [9.534, 7.914, 18.384], [8.016, 2.404, 23.307], [4.235, 9.401, 21.914], [6.762, 9.399, 21.724], [6.725, 4.156, 23.677], [1.475, 7.653, 23.674], [7.021, 2.734, 16.317], [1.511, 5.901, 21.718], [4.098, 7.689, 17.527], [3.551, 1.292, 11.964], [4.236, 5.902, 21.914], [0.099, 0.658, 22.207], [6.025, 0.649, 19.932], [0.333, 0.689, 19.916], [5.466, 4.155, 20.155], [1.727, 9.445, 19.584], [9.52, 4.022, 18.49], [9.167, 7.652, 23.727], [7.364, 2.129, 14.393], [0.102, 7.654, 22.202], [5.354, 7.652, 22.207], [2.766, 5.902, 23.303], [2.765, 2.404, 23.306], [3.915, 7.652, 23.731], [6.418, 5.889, 19.62], [2.767, 9.401, 23.305], [6.759, 2.403, 21.724], [6.722, 0.653, 23.677], [6.803, 9.158, 19.609], [9.408, 6.739, 14.005], [3.82, 4.085, 16.954], [5.662, 8.993, 18.012], [3.093, 9.743, 13.663], [2.911, 0.559, 19.69], [6.334, 6.134, 13.522], [2.252, 0.438, 15.584], [2.781, 2.041, 17.566], [4.142, 7.251, 13.558], [2.589, 6.169, 17.311], [8.506, 9.716, 18.692], [-0.168, 5.915, 12.011], [9.788, 1.817, 13.055], [5.508, 5.991, 17.812], [5.111, 2.454, 13.803], [0.724, 8.391, 14.786], [7.008, 6.225, 15.796], [9.029, 7.282, 16.594], [4.622, 0.611, 17.95], [0.635, 6.255, 15.748]]}, "notes_on_the_results": {"known_limit": "Where our DFT code holds a lanthanide's 4f shell in the core, it uses pslibrary's PAW files with an added f projector. That projector was set by agreement with VASP, so a repeat in VASP isn't wholly independent. "}, "run_times": ["melt and quench of 2 cells with the learned potential PET-MAD, 64 runs (164 atoms): 1,977 to 4,476 s each on 4 vCPUs (AMD EPYC, Intel Xeon).", "r²SCAN relaxation in our DFT code, 128 runs (164 atoms): 141 to 1,120 s each on 16 vCPUs (AMD EPYC, Intel Xeon).", "HSE06 single point in our DFT code, 4 runs (164 atoms): 504 to 854 s each on 16 vCPUs (AMD EPYC, Intel Xeon)."]}